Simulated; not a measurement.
{"formula": "Sr2LaNbN4", "space_group": "Pmn2_1", "property": "second-order optical susceptibility", "method": {"name": "r²SCAN perturbation theory to third order, for the electrons at low frequency with the ions held", "program": "The DFT code, with our own scripts for the figures over directions", "known_error": "In our tests on 17 crystals with gaps over 1.5 eV in r²SCAN, a main entry was typically 15% from the one measured with infrared light and at worst 3 times it, in NaNO₂, and small entries were far rougher."}, "notes": ["The response has local fields but no excitons, and keeps r²SCAN's own gap, which is about 2.1 eV on its k-mesh, though a mesh can miss the band edges.", "d is half of χ⁽²⁾, in Voigt's notation with x, y and z along a, b and c. Symmetry, and Kleinman's at low frequency, gives the entries that aren't listed, and all change sign in the inverted crystal.", "A powder's d is Kurtz and Perry's root mean square over orientations, which ignores phase matching. The largest d is a size, without its sign.", "The remaining notes are on the crystal's structure and ground state.", "The gap in r²SCAN is typically 20 to 30% too narrow, by our tests."], "values": {"powder_d_pm_per_V": 8.87, "largest_d_with_pump_and_harmonic_polarised_alike_pm_per_V": 19.1, "light_polarised_for_that_d": "along c", "d_pm_per_V": {"d33": -19.1, "d32": 7.32, "d31": 6.3}, "refractive_indices_for_light_polarised": {"along a": 2.416, "along b": 2.266, "along c": 2.375}, "miller_ratio_pm_per_V": 0.095}, "structure": {"cell": {"a": 7.767, "b": 7.113, "c": 5.64}, "sites": [["Sr", "4b", 0.2448, 0.1664, 0], ["La", "2a", 0, 0.3614, 0.494], ["Nb", "2a", 0, 0.6736, 0.9693], ["N", "2a", 0, 0.4047, 0.0546], ["N", "2a", 0, 0.6668, 0.6284], ["N", "4b", 0.2191, 0.8053, 0.0438]], "relaxed_in": "r²SCAN", "starting_structure": "a calculated one from the Alexandria database"}, "ground_state": {"method": "r²SCAN", "program": "dft", "energy_above_hull_meV_per_atom": 21, "magnetic_order": "none"}, "notes_on_the_results": {"notes": ["Miller's ratio is the powder's d over the cube of the mean linear susceptibility. The run bounds its own numerical error at 0.01 pm/V in an entry of d."]}, "run_times": {"this_property": ["r²SCAN DFPT Raman tensors and χ⁽²⁾ with their ground state (16 atoms, 48 k-points, further k-points of its own for the field's response): 2.1 min on 16 vCPUs (AMD EPYC)."]}}